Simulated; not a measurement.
{"formula": "Ca2Pd3Sb4", "space_group": "I4/mmm", "property": "plasma frequency and Fermi velocity", "method": {"name": "r²SCAN", "program": "The DFT code and BoltzTraP2 26.3.1", "known_error": "In our tests on 28 metals, its plasma frequencies missed the measured ones by 13% in the median and were mostly too high, most of all in the magnets Fe and FeSn, at 1.7 and 2.6 times the measured."}, "notes": ["BoltzTraP2 interpolated the bands from 6169 irreducible k-points. The sums over the Fermi surface are at 300 K, without spin–orbit coupling. The plasma frequency is Drude's, unscreened. All electrons are taken to have one mean free path λ, which isn't calculated. Correlations that make electrons heavier are left out."], "values": {"plasma_frequency_eV": 3.78, "rms_fermi_velocity_1e5_m_per_s": 5.32, "resistivity_times_mean_free_path_1e-16_ohm_m2": 20.2, "lowest_plasma_frequency_eV": 1.67, "highest_plasma_frequency_eV": 4.47, "resistivity_times_mean_free_path_along_best_axis_1e-16_ohm_m2": 14.7, "resistivity_times_mean_free_path_along_worst_axis_1e-16_ohm_m2": 83.2}, "structure": {"cell": {"a": 4.491, "c": 41.924}, "sites": [["Ca", "4e", 0, 0, 0.0558], ["Ca", "4e", 0, 0, 0.1868], ["Pd", "4c", 0, 0.5, 0], ["Pd", "4d", 0, 0.5, 0.25], ["Pd", "4e", 0, 0, 0.3461], ["Sb", "4e", 0, 0, 0.2842], ["Sb", "4e", 0, 0, 0.4629], ["Sb", "8g", 0, 0.5, 0.1187]], "relaxed_in": "r²SCAN", "starting_structure": "a calculated one from the Materials Project"}, "ground_state": {"method": "r²SCAN", "program": "dft", "energy_above_hull_meV_per_atom": 20, "magnetic_order": "none"}, "notes_on_the_results": {"notes": ["The plasma frequency is 4.47 eV in the ab plane and 1.67 along c, with a root mean square of 3.78.", "The resistivity times λ is 14.7 × 10⁻¹⁶ Ω m² in the ab plane and 83.2 along c, with a harmonic mean of 20.2."]}, "run_times": {"this_property": ["r²SCAN single point with band energies, 23 runs (18 atoms, 121 k-points): from 12 s (bands at 35 k-points) to 96 s (bands at 782 k-points) on 16 vCPUs (AMD EPYC), summing to 25 min.", "BoltzTraP2, band interpolation and Boltzmann transport, 6 runs (18 atoms, 8 bands): from 4 s (35 irreducible k-points) to 49 s (2,346 irreducible k-points) on 4 vCPUs (AMD EPYC), summing to 76 s.", "BoltzTraP2, band interpolation and Boltzmann transport (18 atoms, 8 bands, 6,169 irreducible k-points): 3.7 min on 32 vCPUs (Intel Xeon).", "Together these used 8.7 vCPU-hours."]}}